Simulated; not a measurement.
{"formula": "AlCl3", "space_group": "C2/m", "property": "effective masses", "method": {"name": "r²SCAN+rVV10 without spin–orbit coupling or phonons, as the bare bands' conductivity masses, averaged over each edge's carriers at 300 K", "program": "The DFT code and BoltzTraP2 26.3.1", "known_error": "In our tests against HSE06 with spin–orbit coupling, r²SCAN's mean masses were 8% off for the electrons of 12 semiconductors and 13% off for the holes of nine, which were mostly too light."}, "notes": ["The layers lie in the ab plane.", "A carrier's mass is the harmonic mean over directions.", "The distance to the next band is the least at one k-point, among the states within 0.1 eV of the edge.", "Coordinates of k are in the reciprocal axes of the conventional cell.", "The remaining notes are on the crystal's structure and ground state.", "The gap of a halide in r²SCAN+rVV10 is typically 25 to 35% too narrow, by our tests."], "structure": {"cell": {"a": 5.924, "b": 10.254, "c": 6.12, "beta": 108.36}, "sites": [["Al", "4g", 0, 0.1665, 0], ["Cl", "4i", 0.2165, 0, 0.2294], ["Cl", "8j", 0.2478, 0.1783, 0.7727]], "relaxed_in": "r²SCAN+rVV10", "starting_structure": "a measured one from the Crystallography Open Database"}, "values": {"electron_mass_mₑ": 1.1, "electron_masses_by_direction_mₑ": {"at 16° from [101]": 0.88, "at 14° from [10−1]": 1.1, "along b": 1.3}, "electron_mass_within_layers_mₑ": 1.1, "electron_density_of_states_mass_mₑ": 1.7, "effective_density_of_conduction_states_at_300_K_per_cm3": 5.4e+19, "conduction_bottom_at": "zone-boundary point k = (0.5, 0.5, −0.5)", "distance_to_the_next_conduction_band_eV": 0.6, "hole_mass_mₑ": 1.9, "hole_masses_by_direction_mₑ": {"at 3° from [101]": 1.2, "along b": 2.4, "along [10−1]": 3.5}, "hole_mass_within_layers_mₑ": 2.2, "hole_density_of_states_mass_mₑ": 2.0, "effective_density_of_valence_states_at_300_K_per_cm3": 7.1e+19, "valence_top_at": "zone-boundary point k = (0, 1, 0)", "distance_to_the_next_valence_band_eV": 0.2}, "ground_state": {"method": "r²SCAN+rVV10", "program": "dft", "energy_above_hull_meV_per_atom": 0, "magnetic_order": "none"}, "run_times": {"this_property": ["r²SCAN+rVV10 single point with band energies, 5 runs (8 atoms, 60 k-points): from 6 s (bands at 94 k-points) to 11 s (bands at 320 k-points) on 16 vCPUs (AMD EPYC), summing to 41 s.", "BoltzTraP2, band interpolation and Boltzmann transport (8 atoms, 7 bands, 625 irreducible k-points): 8 s on 4 vCPUs (AMD EPYC).", "Together these used 11 vCPU-minutes."]}}